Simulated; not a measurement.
{"formula": "Fe7Ni", "space_group": "Im-3m", "property": "orbital make-up of the electronic states", "method": {"name": "r²SCAN, with Löwdin's projections of the states", "program": "our DFT code", "known_error": "In our tests on 61 crystals, our DFT code and VASP agreed within 0.05 eV on a centre and 1 point on a share nine times in ten, but another choice of orbitals often changes a share by 10 to 60% of itself, and typically moves a centre by 0.1 eV, or by 0.3 for an early metal's d and 0.7 for a metal's p."}, "notes": ["Our DFT code projects the states on free atoms' orbitals, made orthogonal by Löwdin's method, and our own script averages over energy, so counts and shares are approximate.", "A shell's centre is the mean energy of the middle 80% of its filled states, over all its element's atoms, and its marks are the means around their 10% and 90% points. Its count includes its share of the bonds, so a formally empty shell has one too.", "Energies are from the Fermi level, and states are counted down to −12 eV. A shell may have gaps between its marks, so its centre is a mean and needn't be a level. Weight in a distant band can pull a mark far out, and the centre too.", "Densities of states are of both spins, and are converged to about 5%, except beside narrow peaks and in dips. Those at the Fermi level are averaged over about 0.1 eV, so beside a steep edge they take in its tail.", "The rest of the states lies in shells that aren't named, such as most elements' outer s, or in no orbital, as between the atoms. Most metals' empty p shells aren't projected on, so their neighbours' counts and shares take in part of that weight.", "The remaining notes are on the crystal's structure and ground state.", "r²SCAN puts the magnetic metals Cr, Fe and Co too low in energy beside many of their compounds, so one that has been made can seem unstable, most of all where that element is among its competing phases.", "r²SCAN can give a metal moments that are too large, or that the real one lacks, and can choose the wrong order."], "structure": {"cell": {"a": 5.706}, "sites": [["Fe", "6b", 0, 0.5, 0.5], ["Fe", "8c", 0.25, 0.25, 0.25], ["Ni", "2a", 0, 0, 0]], "relaxed_in": "r²SCAN", "starting_structure": "a calculated one from the Open Quantum Materials Database"}, "values": {"filled_shells": {"Fe 3d": {"electrons_per_atom": 6.8, "centre_eV": -2.51, "lower_mark_eV": -4.7, "upper_mark_eV": -0.8}, "Ni 3d": {"electrons_per_atom": 8.7, "centre_eV": -3.12, "lower_mark_eV": -4.8, "upper_mark_eV": -1.8}}, "states_at_the_fermi_level_per_eV_per_atom": 0.3, "mean_states_per_eV_per_atom_in_ranges_from_the_fermi_level": {"−1.5 to 0 eV": 1.21, "−0.3 to 0 eV": 0.51, "0 to 0.3 eV": 0.46, "0 to 1.5 eV": 0.61}, "shares_at_the_fermi_level_percent": {"Fe 3d": 72, "Ni 3d": 4, "the rest": 24}, "states_at_the_fermi_level_per_eV_per_atom_of_its_element": {"Fe 3d": 0.24, "Ni 3d": 0.088}}, "ground_state": {"method": "r²SCAN", "program": "our DFT code", "energy_above_hull_meV_per_atom": 2, "magnetic_order": "ferromagnetic"}, "notes_on_the_results": {"notes": ["Within 1.5 eV of the Fermi level the density of states, per eV and atom and averaged over about 0.1 eV, is highest (1.91) at −1.15 eV. Within 1.5 eV of the Fermi level it is lowest (0.30) at the Fermi level."]}, "run_times": {"this_property": ["Our DFT code, r²SCAN single point with density of states (8 atoms, 9×9×9 k-mesh, 16×16×16 k-mesh for the density of states, spin-polarised): 18 s on 16 vCPUs (AMD EPYC)."]}}